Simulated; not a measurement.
{"formula": "Li2TlBiCl6", "space_group": "R-3", "property": "orbital make-up of the electronic states", "method": {"name": "r²SCAN+rVV10, with Löwdin's projections of the states", "program": "our DFT code", "known_error": "In our tests on 61 crystals, our DFT code and VASP agreed within 0.05 eV on a centre and 1 point on a share nine times in ten, but another choice of orbitals often changes a share by 10 to 60% of itself, and typically moves a centre by 0.1 eV, or by 0.3 for an early metal's d and 0.7 for a metal's p."}, "notes": ["Our DFT code projects the states on free atoms' orbitals, made orthogonal by Löwdin's method, and our own script averages over energy, so counts and shares are approximate.", "A shell's centre is the mean energy of the middle 80% of its filled states, over all its element's atoms, and its marks are the means around their 10% and 90% points. Its count includes its share of the bonds, so a formally empty shell has one too.", "Energies are from the valence-band top, and states are counted down to −17 eV. A shell may have gaps between its marks, so its centre is a mean and needn't be a level. Weight in a distant band can pull a mark far out, and the centre too.", "The shares of the highest filled and the lowest empty state are means over any states that are degenerate with them. Those within 0.3 eV can differ, since a flatter band nearby can outweigh that state.", "The rest of the states lies in shells that aren't named, such as most elements' outer s, or in no orbital, as between the atoms. Most metals' empty p shells aren't projected on, so their neighbours' counts and shares take in part of that weight.", "These states are calculated without spin–orbit coupling, which would split Bi 6p and Tl 6p.", "The remaining notes are on the crystal's structure and ground state.", "Without spin–orbit coupling, the gap in r²SCAN+rVV10 of a compound of Pb, Bi or Po can be far wider than the real one, as it is in PbTe and Bi₂Te₃.", "With spin–orbit coupling a gap in r²SCAN+rVV10 is usually too narrow, so it needn't be nearer the real one than the gap without."], "values": {"filled_shells": {"Tl 6s": {"electrons_per_atom": 2.0, "centre_eV": -3.21, "lower_mark_eV": -4.7, "upper_mark_eV": -0.7}, "Tl 6p": {"electrons_per_atom": 0.6, "centre_eV": null, "lower_mark_eV": null, "upper_mark_eV": -1.6}, "Bi 6s": {"electrons_per_atom": 2.0, "centre_eV": -9.15, "lower_mark_eV": -13.1, "upper_mark_eV": -1.5}, "Bi 6p": {"electrons_per_atom": 1.8, "centre_eV": null, "lower_mark_eV": null, "upper_mark_eV": -2.9}, "Cl 3p": {"electrons_per_atom": 5.5, "centre_eV": -2.17, "lower_mark_eV": -3.7, "upper_mark_eV": -1.1}}, "shares_within_0.3_eV_of_the_valence_band_top_percent": {"Cl 3p": 72, "Tl 6s": 14, "Bi 6s": 12, "Tl 6p": 1, "the rest": 1}, "shares_within_0.3_eV_of_the_conduction_band_bottom_percent": {"Bi 6p": 52, "Tl 6p": 21, "Cl 3p": 17, "the rest": 10}, "shares_of_the_highest_filled_state_percent": {"Cl 3p": 71, "Tl 6s": 17, "Bi 6s": 12, "the rest": 1}, "shares_of_the_lowest_empty_state_percent": {"Bi 6p": 59, "Cl 3p": 18, "Tl 6p": 11, "the rest": 12}}, "structure": {"cell": {"a": 6.575, "c": 22.729}, "sites": [["Li", "6c", 0, 0, 0.1708], ["Tl", "3a", 0, 0, 0], ["Bi", "3b", 0, 0, 0.5], ["Cl", "18f", -0.002, 0.3471, 0.564]], "relaxed_in": "r²SCAN+rVV10", "starting_structure": "a calculated one from the Alexandria database"}, "ground_state": {"method": "r²SCAN+rVV10", "program": "our DFT code", "energy_above_hull_meV_per_atom": 42, "magnetic_order": "none"}, "notes_on_the_results": {"notes": ["Part of Tl 6p lies far down, among the s bands, which pull its lower mark down to −14.6 eV, and can pull its centre too, which comes out at −5.21 eV, so neither is given as a value.", "Part of Bi 6p lies far down, among the s bands, which pull its lower mark down to −14.5 eV, and can pull its centre too, which comes out at −4.99 eV, so neither is given as a value."]}, "run_times": {"this_property": ["Our DFT code, r²SCAN+rVV10 single point with density of states (10 atoms, 5×5×5 k-mesh, 10×10×10 k-mesh for the density of states): 29 s on 16 vCPUs (Intel Xeon)."]}}